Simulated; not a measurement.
{"formula": "IrAs3", "space_group": "Im-3", "property": "Seebeck coefficient against doping and temperature", "of": {"carriers": "electrons"}, "method": {"name": "Boltzmann equation at a constant relaxation time, on HSE06's bands with spin–orbit coupling, as our own script fitted them to its levels and r²SCAN's", "program": "The DFT code and BoltzTraP2 26.3.1", "known_error": "In our tests on 16 doped crystals with gaps under 1 eV in r²SCAN, it missed 66 measured coefficients by 20 μV/K in the median, and nine in ten by under 70."}, "notes": ["BoltzTraP2 interpolated the bands from 119 k-points that symmetry leaves distinct, and misses further points near the edges by about 2 meV.", "Each mass is that of one parabolic band with as many electrons and the same conductivity or Seebeck coefficient. Those are of the electrons alone, and count the undoped crystal's own among them.", "While one sign of carrier conducts, the coefficient depends on how the relaxation time changes with energy, and not on its length. The second set of values has scattering in proportion to the density of states, which in doped crystals missed measurements by more, nearly always falling short, and sometimes had the wrong sign.", "Doping only moves the Fermi level in the static crystal's bands, which is crude at 10²¹ per cm³. Phonon drag and polarons are left out, and whether the crystal can be so doped or so heated isn't calculated."], "caution": "Some of these results are doubtful; see the notes after them.", "structure": {"cell": {"a": 8.514}, "sites": [["Ir", "8c", 0.25, 0.25, 0.25], ["As", "24g", 0, 0.1451, 0.3479]], "relaxed_in": "r²SCAN", "starting_structure": "a measured one from the Crystallography Open Database"}, "values": {"net_doping_per_cm3": [1e+18, 1e+19, 1e+20, 1e+21], "seebeck_coefficient_microvolt_per_K": {"300 K": [-658, -460, -261, -86], "600 K": [-724, -532, -334, -142], "900 K": [-44, -550, -373, -178]}, "seebeck_coefficient_with_scattering_by_density_of_states_microvolt_per_K": {"300 K": [-634, -435, -236, -44], "600 K": [-158, -480, -289, -97], "900 K": [439, 259, -305, -137]}, "conductivity_over_relaxation_time_1e18_per_ohm_m_s": {"300 K": [0.018, 0.18, 1.9, 24], "600 K": [0.021, 0.21, 2.1, 22], "900 K": [0.053, 0.21, 2.0, 20]}, "undoped_seebeck_coefficient_microvolt_per_K": {"600 K": 496, "900 K": 313}, "undoped_seebeck_coefficient_with_scattering_by_density_of_states_microvolt_per_K": {"600 K": 572, "900 K": 358}, "undoped_conductivity_over_relaxation_time_1e18_per_ohm_m_s": {"600 K": 0.0044, "900 K": 0.09}, "undoped_carriers_of_each_sign_per_cm3": {"600 K": 1.8e+16, "900 K": 4.1e+17}, "fermi_level_above_the_conduction_band_bottom_eV": {"300 K": [-0.14, -0.08, -0.01, 0.12], "600 K": [-0.31, -0.19, -0.07, 0.09], "900 K": [-0.5, -0.34, -0.15, 0.06]}, "conductivity_mass_in_electron_masses": {"300 K": [1.6, 1.6, 1.5, 1.2], "600 K": [1.4, 1.4, 1.3, 1.3], "900 K": [1.4, 1.4, 1.4, 1.4]}, "seebeck_mass_in_electron_masses": {"300 K": [3.6, 3.6, 3.5, 3.0], "600 K": [3.1, 3.1, 3.1, 2.8], "900 K": [2.8, 2.8, 2.8, 2.6]}, "highest_power_factor_over_relaxation_time_1e10_W_per_m_K2_s": {"300 K": 19, "600 K": 45, "900 K": 63}, "doping_at_that_power_factor_per_cm3": {"300 K": 6e+20, "600 K": 8e+20, "900 K": 1e+21}, "seebeck_coefficient_at_that_power_factor_microvolt_per_K": {"300 K": -122, "600 K": -157, "900 K": -178}, "gap_of_these_bands_eV": 0.78}, "ground_state": {"method": "r²SCAN", "program": "dft", "energy_above_hull_meV_per_atom": 0, "magnetic_order": "none"}, "notes_on_the_results": {"notes": ["The bands are r²SCAN's, corrected by a fit to HSE06's own levels at 34 k-points. Near the edges the fit misses a point that is left out of it by about 8 meV, on average.", "The bands have a gap of 0.78 eV, against a gap of 0.42 eV in r²SCAN with spin–orbit coupling.", "Within 0.3 eV of their bottom, the conduction bands have minima at P (2 valleys), at Γ (one valley, shared by 2 bands, 0.05 eV higher), at Γ (one valley, 0.22 eV higher) and at a point near k = (0.2, 0, 0) (6 valleys, 0.27 eV higher). Here k is in the reciprocal axes of the conventional cell. Near the conduction band's bottom the fit misses one of HSE06's own levels by 31 meV, so a valley there may be only the fit's, and the electrons' masses and coefficients may be well off. Valleys with a barrier of under 15 meV between them count as one.", "The undoped crystal's own electrons and holes change the coefficient by 10 μV/K or more up to 10¹⁹ per cm³ at 900 K, and the second set's often at heavier doping and lower temperature too. Those values hang on the gap, and on giving electrons and holes the same relaxation time.", "The undoped values hang on the gap, and the coefficient above all on the assumption that electrons and holes have the same relaxation time. At 600 K they hold only for a perfect crystal, since a real one's defects can outnumber so few carriers. At 300 K the gap is too wide for the sums to give them.", "The highest power factor is sought among the dopings of 10¹⁷ to 10²¹ per cm³ that give the coefficient the carriers' own sign, and leave the Fermi level within 0.5 eV of the gap. At 900 K it is still rising at one of those limits.", "The remaining notes are on the crystal's structure and ground state.", "In r²SCAN, a gap as narrow as this crystal's is often half the real one, or less."]}, "run_times": {"this_property": ["r²SCAN+SOC single point with band energies, 7 runs (16 atoms, 4×4×4 k-mesh): from 13 s (bands at 4 k-points) to 40 s (bands at 33 k-points) on 16 vCPUs (AMD EPYC), summing to 2.9 min.", "Gaussian-process model of a hybrid's correction to the bands, 3 runs: 1 s each on 4 vCPUs (AMD EPYC), summing to 3 s.", "HSE06+SOC single point with band energies, 5 runs (16 atoms, 3×3×3 k-mesh, bands at 6 k-points, light settings): 1.9 to 6.3 min each on 32 vCPUs, summing to 14 min.", "BoltzTraP2, band interpolation and Boltzmann transport (16 atoms, 9 bands, 119 irreducible k-points): 6 s on 4 vCPUs (AMD EPYC).", "BoltzTraP2, band interpolation and search for valleys (16 atoms, 9 bands, 119 irreducible k-points): 4 s on 4 vCPUs (AMD EPYC).", "Together these used 8.4 vCPU-hours."]}}